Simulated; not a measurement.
{"formula": "La3Ag2Ga7", "space_group": "R-3m", "property": "electric field gradients and quadrupole couplings", "method": {"name": "r²SCAN", "program": "dft", "known_error": "In our tests on 74 crystals, 83 quadrupole couplings of various elements lay typically 10% from the measured ones, and within 25% four times in five, though small ones can be far off."}, "notes": ["The gradients are for atoms at rest. Vzz is the tensor's principal value of largest size. A coupling is the size of eQVzz/h, for the isotope's tabulated quadrupole moment Q (Stone, IAEA, INDC(NDS)-0833, 2021). A site's number counts its element's sites in the structure's order."], "caution": "Some of these results are doubtful; see the notes after them.", "structure": {"cell": {"a": 5.67, "c": 26.739}, "sites": [["La", "3a", 0, 0, 0], ["La", "6c", 0, 0, 0.1412], ["Ag", "6c", 0, 0, 0.3379], ["Ga", "3b", 0, 0, 0.5], ["Ga", "18h", 0.16, 0.84, 0.2508]], "relaxed_in": "r²SCAN", "starting_structure": "a calculated one from the Alexandria database"}, "values": {"sites": {"La1": {"Vzz_1e21_V_per_m2": 8.96, "asymmetry": 0.0, "isotope": "139La", "quadrupole_coupling_size_MHz": 44.6, "highest_NQR_line_MHz": 9.56}, "La2": {"Vzz_1e21_V_per_m2": -0.44, "asymmetry": 0.0, "isotope": "139La", "quadrupole_coupling_size_MHz": 2.21, "highest_NQR_line_MHz": 0.473}, "Ag": {"Vzz_1e21_V_per_m2": -3.31, "asymmetry": 0.0}, "Ga1": {"Vzz_1e21_V_per_m2": 5.11, "asymmetry": 0.0, "Vzz_axis": "along c", "isotope": "69Ga", "quadrupole_coupling_size_MHz": 21.1, "highest_NQR_line_MHz": 10.6}, "Ga2": {"Vzz_1e21_V_per_m2": 4.81, "asymmetry": 0.04, "Vzz_axis": "at 64° to its shortest bond (to Ag)", "isotope": "69Ga", "quadrupole_coupling_size_MHz": 19.9, "highest_NQR_line_MHz": 9.95}}}, "ground_state": {"method": "r²SCAN", "program": "dft", "energy_above_hull_meV_per_atom": 108, "magnetic_order": "none"}, "notes_on_the_results": {"notes": ["By Löwdin's projections, Ga1's p orbital along the axis of Vzz holds 0.60 electrons, and the two across it 0.74 each on average; Ga2's p orbital along the axis of Vzz holds 0.65 electrons, and the two across it 0.81 each on average. These counts move charge from anions to cations, so they compare only between sites with like neighbours, and to about 0.03 electron. In our tests an imbalance of under 0.2 electron followed the gradient poorly.", "At La1, La2 and Ag, a coarser mesh of k-points may change the gradient by up to a quarter, or by 0.04 × 10²¹ V/m² where it is small."]}, "run_times": {"this_property": ["r²SCAN single point with electric field gradients (12 atoms, 864 k-points): 19 s on 16 vCPUs (AMD EPYC).", "r²SCAN single point with electric field gradients (12 atoms, 392 k-points): 29 s on 4 vCPUs (AMD EPYC).", "r²SCAN single point (12 atoms, 392 k-points): 40 s on 4 vCPUs (AMD EPYC).", "Together these used 9.7 vCPU-minutes."]}}